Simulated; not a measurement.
{"material": "ZrO2 with Sn on 6.25% of the cation sites, as a (111) film at +2% biaxial strain", "wanted": "its permittivity, stiffness and piezoelectric constants", "series": ["ZrO2 with 2 X on cation sites, in a cell of 32 formula units, as a (111) film at +2% strain: the element X changes", "Fluorite oxides with 2 Sn on cation sites, in a cell of 32 formula units, as a (111) film at +2% strain: the host changes", "ZrO2 with 2 Sn on cation sites, in a cell of 32 formula units, as a (111) film: the strain changes"], "method": "Plane-wave PAW DFT in our DFT code, at 0 K, in a neutral periodic cell of 32 formula units, Zr30Sn2O64, with a smooth cutoff centred at 570 eV (510 in HSE06). Structures were searched with the learned potential PET-MAD, and relaxed on the forces of r²SCAN+rVV10. The cations are in one fixed quasi-random arrangement. The search for the tetragonal phase leans against forms in which Hf and Zr lose their eighth bond, so such a form can lie lower. The film is a bulk cell with no surfaces, whose plane is held at this strain from the same composition's stress-free polar phase (positive is tensile). It can stretch and shear out of that plane. The other phases are clamped to that plane, each in the lowest of the orientations that fit it best. One that wasn't found may last in an orientation that fits less well. Values in r²SCAN, PBEsol and LDA are each relaxed again in that functional, on its own lattice. Gaps are between the last filled and the first empty level on four k-points that include Γ, after a search for lower electronic states, and HSE06's are on the r²SCAN+rVV10 structures. Optical permittivities and Born charges are by perturbation theory, on k-points that our DFT code refines. The ions' harmonic response, the stiffness and the Berry phases are by finite differences on the k-point (¼, ¼, ¼).", "definitions": "Permittivities are relative and at fixed strain, stiffnesses are at fixed field, and piezoelectric constants are the proper ones. All are those of one domain, with no part from moving walls, hopping defects or a change of phase. Axes 1, 2 and 3 are x, y and z, which lie along or near each cell's a, b and c. In the polar phase a is the long axis, and c points along the polarisation as counted from the fluorite structure. The tetragonal phase has a cell like the fluorite's, and its fourfold axis is that of its largest shift, which is usually a. d33f is along the normal of the film, with the plane across it clamped. A mean is a third of the trace. Stiffnesses are the slopes of the stress in the strained state, and C13 is that of σ3. The effective polar frequency is that at which one vibration with all the Born charges' strength would give the ions' part of the permittivity. The shifts are means along axis 3, for a field or a strain along it, and linearity is tested only there. Coordinations are Hoppe's effective ones.", "known_errors": ["Mean errors of r²SCAN+rVV10 against measurements at room temperature, with marks that were set beforehand: monoclinic and polar fluorites' static permittivity, 17% on 4 values (mark 25%); bulk yttria-stabilised zirconia's static permittivity, 21% on 4 values (mark 20%) and 44% on 1 change with doping, which misses; doped tetragonal and cubic films' static permittivity, 41% on 6 values (mark 25%), which misses; yttria-stabilised zirconia's optical permittivity, 9% on 1 value (mark 10%).", "For HfO2 and its alloys alone, the sizes were off by these amounts: static permittivity −31 to +145% (8 values).", "For ZrO2 and its alloys alone, the sizes were off by these amounts: static permittivity −11 to +27% (6 values); optical permittivity +9% (1 value).", "Laboratories differ by up to about half on these permittivities. Stiffnesses, piezoelectric constants, strained films and uncompensated vacancies weren't checked against measurements.", "Against denser k-meshes, in one or two doped cells, the semilocal permittivities, stiffnesses and e33 moved by 0.2% at most, and the shears' e by under 2%, but the one k-point splits tetragonal HfO2's two equal principal values by up to 6%.", "In 16 polar cells VASP, along our DFT code's patterns of shifts, differed on average by 2.9% in the ions' part of ε33, 3.7% in e33 and 0.6% in C33.", "In 3 doped hafnias, the standard deviation between two or three quasi-random arrangements was 0 to 2% in the monoclinic phase's mean static permittivity, 1 to 5% in the polar one's, 18 to 39% in the tetragonal one's and 7 to 43% in e33.", "In 5 doped zirconias, the standard deviation between two or three quasi-random arrangements was 0 to 1% in the monoclinic phase's mean static permittivity, 1 to 10% in the polar one's, 2 to 7% in the tetragonal one's and 3 to 32% in e33."], "doubts": ["Some of these results are doubtful; see the notes after them."], "phases": {"polar orthorhombic (Pca2₁)": {"mean_static_permittivity": {"r²SCAN+rVV10": 27.1, "r²SCAN": 28.2, "PBEsol": 28.7, "LDA": 26.8}, "static_permittivity_normal_to_the_film": {"r²SCAN+rVV10": 26.0, "r²SCAN": 27.2, "PBEsol": 27.3, "LDA": 25.4}, "static_permittivity_11_22_33": {"r²SCAN+rVV10": [20.9, 29.1, 31.4], "r²SCAN": [20.9, 30.7, 33.0], "PBEsol": [22.3, 31.2, 32.5], "LDA": [21.5, 28.8, 30.2]}, "mean_optical_permittivity": {"r²SCAN+rVV10": 5.0, "r²SCAN": 4.97, "PBEsol": 5.47, "LDA": 5.46}, "e33_C_per_m2": {"r²SCAN+rVV10": -2.06, "r²SCAN": -2.01, "PBEsol": -1.97, "LDA": -2.1}, "e31_C_per_m2": {"r²SCAN+rVV10": -3.26, "r²SCAN": -3.65, "PBEsol": -3.12, "LDA": -2.61}, "e32_C_per_m2": {"r²SCAN+rVV10": -2.42, "r²SCAN": -2.45, "PBEsol": -2.32, "LDA": -2.21}, "e15_C_per_m2": {"r²SCAN+rVV10": -0.47, "r²SCAN": -0.55, "PBEsol": -0.47, "LDA": -0.38}, "e24_C_per_m2": {"r²SCAN+rVV10": 0.66, "r²SCAN": 0.65, "PBEsol": 0.7, "LDA": 0.7}, "d33f_pm_per_V": {"r²SCAN+rVV10": -1.61, "r²SCAN": -1.73, "PBEsol": -1.33, "LDA": -0.86}, "C11_C22_C33_GPa": {"r²SCAN+rVV10": [247, 357, 358], "r²SCAN": [211, 353, 356], "PBEsol": [246, 345, 345], "LDA": [295, 367, 359]}, "C23_C13_C12_GPa": {"r²SCAN+rVV10": [107, 56, 83], "r²SCAN": [106, 43, 70], "PBEsol": [106, 60, 85], "LDA": [113, 79, 109]}, "C44_C55_C66_GPa": {"r²SCAN+rVV10": [81, 58, 101], "r²SCAN": [79, 46, 93], "PBEsol": [76, 55, 97], "LDA": [80, 66, 109]}, "gap_eV": {"r²SCAN+rVV10": 4.25, "r²SCAN": 4.3, "PBEsol": 3.6, "LDA": 3.59, "HSE06": 5.35}, "lattice_constants_A": {"r²SCAN+rVV10": [5.338, 5.092, 5.113], "r²SCAN": [5.361, 5.103, 5.126], "PBEsol": [5.322, 5.084, 5.101], "LDA": [5.27, 5.05, 5.061]}, "what_explains_them_in_r²SCAN+rVV10": {"angles_deg": [91.6, 91.3, 91.2], "volume_per_cation_site_A3": 34.71, "density_g_per_cm3": 5.977, "by_element": {"Sn": {"coordination": 5.9, "bond_A": 2.09, "bader_charge_e": 2.58, "mean_born_charge_e": 4.52, "shift_against_O_pm_per_MV_per_cm": 1.04, "shift_against_O_pm_per_percent_of_strain": -1.94}, "Zr": {"coordination": 6.5, "bond_A": 2.15, "bader_charge_e": 2.69, "mean_born_charge_e": 5.36, "shift_against_O_pm_per_MV_per_cm": 1.13, "shift_against_O_pm_per_percent_of_strain": -1.38}, "O": {"coordination": 3.3, "bond_A": 2.146, "bader_charge_e": -1.34, "mean_born_charge_e": -2.65}}, "mean_stress_in_the_plane_GPa": 5.3, "anions'_mean_polar_shift_A": 0.242, "effective_polar_frequency_per_cm": 284, "ions'_part_of_the_permittivity_33": {"linear": 26.5, "between fields of ±1 MV/cm": 26.5}, "with_the_ions_clamped": {"e33_C_per_m2": 0.6, "C33_GPa": 412}, "ions'_part_of_e33_C_per_m2": {"linear": -2.66, "between strains of ±0.5%": -2.67}}}, "tetragonal (P4₂/nmc)": {"orientation": "It has its fourfold axis at about 55° to the film's normal.", "mean_static_permittivity": {"r²SCAN+rVV10": 50.9, "r²SCAN": 62.3, "PBEsol": 53.9, "LDA": 43.3}, "static_permittivity_normal_to_the_film": {"r²SCAN+rVV10": 30.3, "r²SCAN": 31.0, "PBEsol": 31.5, "LDA": 28.9}, "static_permittivity's_principal_values": {"r²SCAN+rVV10": [17.9, 39.2, 95.7], "r²SCAN": [17.9, 39.8, 129.2], "PBEsol": [19.1, 40.7, 101.9], "LDA": [19.1, 37.6, 73.0]}, "mean_optical_permittivity": {"r²SCAN+rVV10": 5.0, "r²SCAN": 4.97, "PBEsol": 5.46, "LDA": 5.47}, "gap_eV": {"r²SCAN+rVV10": 4.62, "r²SCAN": 4.63, "PBEsol": 3.98, "LDA": 3.98, "HSE06": 5.72}, "lattice_constants_A": {"r²SCAN+rVV10": [5.261, 5.109, 5.113], "r²SCAN": [5.282, 5.123, 5.124], "PBEsol": [5.239, 5.102, 5.104], "LDA": [5.185, 5.064, 5.069]}, "share_of_Hf_and_Zr_with_eight_bonds_of_those_that_vacancies_allow": {"r²SCAN+rVV10": 0.67, "r²SCAN": 0.6, "PBEsol": 0.67, "LDA": 0.7}, "what_explains_them_in_r²SCAN+rVV10": {"angles_deg": [91.4, 92.1, 91.9], "volume_per_cation_site_A3": 34.31, "density_g_per_cm3": 6.047, "by_element": {"Sn": {"coordination": 5.8, "bond_A": 2.063, "bader_charge_e": 2.59, "mean_born_charge_e": 4.41, "shift_against_O_pm_per_MV_per_cm": 1.12}, "Zr": {"coordination": 6.3, "bond_A": 2.143, "bader_charge_e": 2.69, "mean_born_charge_e": 5.38, "shift_against_O_pm_per_MV_per_cm": 2.87}, "O": {"coordination": 3.2, "bond_A": 2.138, "bader_charge_e": -1.34, "mean_born_charge_e": -2.66}}, "mean_stress_in_the_plane_GPa": 2.6, "anions'_mean_tetragonal_shift_along_a_b_c_A": [0.31, 0.0, 0.02], "effective_polar_frequency_per_cm": 198, "ions'_part_of_the_permittivity_33": {"linear": 64.0, "between fields of ±1 MV/cm": 64.0}}}, "monoclinic (P2₁/c)": {"orientation": "It has its long axis (when stress-free) at about 55° to the film's normal, its twofold axis at about 55° to the film's normal and the normal within its obtuse angle.", "mean_static_permittivity": {"r²SCAN+rVV10": 20.9, "r²SCAN": 21.3, "PBEsol": 21.8, "LDA": 20.5}, "static_permittivity_normal_to_the_film": {"r²SCAN+rVV10": 21.5, "r²SCAN": 21.9, "PBEsol": 22.3, "LDA": 21.0}, "static_permittivity's_principal_values": {"r²SCAN+rVV10": [17.9, 21.8, 22.9], "r²SCAN": [17.8, 22.5, 23.5], "PBEsol": [18.3, 22.9, 24.1], "LDA": [17.7, 21.4, 22.6]}, "mean_optical_permittivity": {"r²SCAN+rVV10": 5.01, "r²SCAN": 4.98, "PBEsol": 5.46, "LDA": 5.45}, "gap_eV": {"r²SCAN+rVV10": 4.3, "r²SCAN": 4.28, "PBEsol": 3.67, "LDA": 3.72, "HSE06": 5.38}, "lattice_constants_A": {"r²SCAN+rVV10": [5.137, 5.334, 4.975], "r²SCAN": [5.161, 5.343, 4.988], "PBEsol": [5.127, 5.328, 4.961], "LDA": [5.077, 5.293, 4.925]}, "what_explains_them_in_r²SCAN+rVV10": {"angles_deg": [90.3, 95.3, 90.8], "volume_per_cation_site_A3": 33.93, "density_g_per_cm3": 6.114, "by_element": {"Sn": {"coordination": 6.6, "bond_A": 2.117, "bader_charge_e": 2.6, "mean_born_charge_e": 4.62, "shift_against_O_pm_per_MV_per_cm": 0.52}, "Zr": {"coordination": 6.7, "bond_A": 2.141, "bader_charge_e": 2.68, "mean_born_charge_e": 5.31, "shift_against_O_pm_per_MV_per_cm": 0.62}, "O": {"coordination": 3.4, "bond_A": 2.136, "bader_charge_e": -1.34, "mean_born_charge_e": -2.63}}, "mean_stress_in_the_plane_GPa": -1.7, "effective_polar_frequency_per_cm": 340, "ions'_part_of_the_permittivity_33": {"linear": 17.2, "between fields of ±1 MV/cm": 17.2}}}}, "changes": {"from": "ZrO2 with Sn on 6.25% of the cation sites, as a (111) film at 0% biaxial strain", "the polar phase's static permittivity normal to the film": {"r²SCAN+rVV10": 1.6, "r²SCAN": 2.0, "PBEsol": 1.6, "LDA": 1.4, "methods_agree_on_the_sign": "yes"}, "the polar phase's e33, in C/m²": {"r²SCAN+rVV10": 0.03, "r²SCAN": 0.05, "PBEsol": -0.05, "LDA": -0.09, "methods_agree_on_the_sign": "no"}, "the polar phase's d33 with its plane clamped, in pm/V": {"r²SCAN+rVV10": 1.22, "r²SCAN": 1.67, "PBEsol": 1.26, "LDA": 1.2, "methods_agree_on_the_sign": "yes"}, "the tetragonal phase's static permittivity normal to the film, with its fourfold axis at about 55° to the film's normal": {"r²SCAN+rVV10": -25.3, "r²SCAN": -35.5, "PBEsol": -28.4, "LDA": -27.3, "methods_agree_on_the_sign": "yes"}}, "r²SCAN+rVV10_structure_of_the_polar_phase": {"cell_A": [[10.674, -0.133, -0.146], [-0.088, 10.182, -0.146], [-0.088, -0.133, 10.224]], "fractional_positions": {"Sn": "0.9741 0.9962 0.9927; 0.7753 0.5010 0.7403", "Zr": "0.9845 0.9900 0.5007; 0.0146 0.7610 0.7506; 0.0169 0.7585 0.2472; 0.9825 0.4893 0.0010; 0.9899 0.4924 0.4963; 0.0148 0.2578 0.7449; 0.0139 0.2542 0.2478; 0.7617 0.9950 0.7489; 0.7663 0.9950 0.2495; 0.7357 0.7531 0.9994; 0.7349 0.7603 0.4986; 0.7677 0.4936 0.2535; 0.7311 0.2609 0.0002; 0.7364 0.2591 0.5028; 0.4871 0.9887 0.0014; 0.4850 0.9909 0.5014; 0.5119 0.7534 0.7477; 0.5154 0.7549 0.2484; 0.4821 0.4880 0.0032; 0.4847 0.4916 0.5027; 0.5109 0.2565 0.7501; 0.5156 0.2573 0.2518; 0.2662 0.9944 0.7547; 0.2675 0.9935 0.2515; 0.2371 0.7564 0.0042; 0.2356 0.7589 0.5030; 0.2635 0.4958 0.7522; 0.2650 0.4920 0.2519; 0.2349 0.2534 0.0010; 0.2373 0.2565 0.5009", "O": "0.8581 0.8626 0.8733; 0.8865 0.8596 0.6243; 0.8604 0.8592 0.3723; 0.8944 0.8635 0.1224; 0.9315 0.5988 0.8268; 0.8205 0.5964 0.5690; 0.9352 0.5941 0.3254; 0.8199 0.5955 0.0790; 0.8503 0.3670 0.8723; 0.8906 0.3643 0.6237; 0.8627 0.3579 0.3742; 0.8871 0.3578 0.1235; 0.9300 0.0994 0.8247; 0.8201 0.0966 0.5769; 0.9332 0.0937 0.3275; 0.8181 0.0958 0.0744; 0.6094 0.8865 0.8739; 0.6357 0.8945 0.6228; 0.6116 0.8924 0.3742; 0.6419 0.8887 0.1236; 0.6805 0.6513 0.8223; 0.5706 0.6591 0.5733; 0.6820 0.6566 0.3234; 0.5701 0.6554 0.0741; 0.5980 0.3789 0.8864; 0.6407 0.3952 0.6353; 0.6130 0.3914 0.3821; 0.6370 0.3927 0.1307; 0.6783 0.1534 0.8255; 0.5709 0.1602 0.5743; 0.6834 0.1576 0.3258; 0.5710 0.1542 0.0800; 0.3586 0.8591 0.8764; 0.3872 0.8609 0.6272; 0.3611 0.8592 0.3764; 0.3935 0.8597 0.1262; 0.4304 0.5946 0.8295; 0.3212 0.5974 0.5791; 0.4333 0.5931 0.3277; 0.3186 0.5935 0.0798; 0.3526 0.3611 0.8759; 0.3883 0.3614 0.6267; 0.3615 0.3596 0.3765; 0.3871 0.3563 0.1269; 0.4313 0.0952 0.8308; 0.3211 0.0958 0.5792; 0.4338 0.0956 0.3296; 0.3198 0.0918 0.0757; 0.1077 0.8957 0.8851; 0.1366 0.8936 0.6300; 0.1115 0.8909 0.3803; 0.1480 0.8798 0.1349; 0.1794 0.6602 0.8246; 0.0707 0.6581 0.5772; 0.1818 0.6541 0.3286; 0.0703 0.6525 0.0753; 0.1058 0.3920 0.8740; 0.1395 0.3928 0.6229; 0.1129 0.3900 0.3736; 0.1368 0.3867 0.1240; 0.1800 0.1579 0.8221; 0.0704 0.1578 0.5727; 0.1822 0.1561 0.3244; 0.0707 0.1489 0.0752"}}, "notes_on_the_results": {"doubts": ["In every method the tetragonal cell has distorted with the cell's own period, and only 60 to 70% of the Hf and Zr that could have eight bonds keep them. That can halve its permittivity."]}, "run_times": ["one phase's search with PET-MAD, and its r²SCAN+rVV10 relaxations in our DFT code, 6 runs (96 atoms): 146 to 471 s each on 8 vCPUs (AMD EPYC).", "one phase's r²SCAN+rVV10 relaxations in our DFT code as a clamped film, with starts and steps from PET-MAD, 3 runs (96 atoms): 200 to 652 s each on 8 vCPUs (Intel Xeon).", "r²SCAN+rVV10 relaxations and responses to fields and strains, for 3 phases, in our DFT code (96 atoms): 3,678 s on 16 vCPUs (AMD EPYC).", "the phases relaxed again in r²SCAN, in our DFT code, with steps from PET-MAD (96 atoms): 235 s on 8 vCPUs (Intel Xeon).", "r²SCAN relaxations and responses to fields and strains, for 3 phases, in our DFT code (96 atoms): 4,437 s on 16 vCPUs (Intel Xeon).", "the phases relaxed again in PBEsol, in our DFT code, with steps from PET-MAD (96 atoms): 232 s on 8 vCPUs (Intel Xeon).", "PBEsol relaxations and responses to fields and strains, for 3 phases, in our DFT code (96 atoms): 2,427 s on 16 vCPUs (AMD EPYC).", "the phases relaxed again in LDA, in our DFT code, with steps from PET-MAD (96 atoms): 207 s on 8 vCPUs (Intel Xeon).", "LDA relaxations and responses to fields and strains, for 3 phases, in our DFT code (96 atoms): 1,860 s on 16 vCPUs (Intel Xeon).", "HSE06 single points in our DFT code, with a search for lower electronic states (96 atoms): 38 s on one H100."]}